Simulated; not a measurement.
{"formula": "Ba8As4OF2", "space_group": "I4/mmm", "property": "Bader charges", "method": {"name": "r²SCAN+rVV10, with Bader's analysis of the density", "program": "our DFT code", "known_error": "In our tests on over 100 crystals, our DFT code's and VASP's mean charges of an element differed by 0.01 e in the median, and by about 0.3 e at most, in perchlorates, where our DFT code's match a calculation with all the electrons."}, "notes": ["Sites are numbered by element in the order of the structure's list, and are given only where an element's atoms differ by 0.05 e or more.", "A Bader charge is not an oxidation state: in a salt it's usually smaller, and in an alloy it also counts how the atoms share the space.", "Our own script averages the atoms' charges, and gives any maximum of the density on a bond between two like atoms of a non-metal or metalloid to those atoms."], "caution": "The crystal's structure or ground state is in some doubt; see the notes after the results.", "values": {"mean_charges_e": {"Ba": 1.37, "As": -1.92, "O": -1.47, "F": -0.88}, "charges_of_unlike_sites_e": {"Ba1": 1.31, "Ba2": 1.43, "Ba3": 1.34, "Ba4": 1.38}, "mean_basin_volumes_Å3": {"Ba": 28.4, "As": 48.8, "O": 15.6, "F": 13.1}}, "structure": {"cell": {"a": 5.076, "c": 36}, "sites": [["Ba", "4c", 0, 0.5, 0], ["Ba", "4d", 0, 0.5, 0.25], ["Ba", "4e", 0, 0, 0.0855], ["Ba", "4e", 0, 0, 0.3444], ["As", "4e", 0, 0, 0.1788], ["As", "4e", 0, 0, 0.4347], ["O", "2a", 0, 0, 0], ["F", "4e", 0, 0, 0.2729]], "relaxed_in": "r²SCAN+rVV10", "starting_structure": "a calculated one from the Open Quantum Materials Database"}, "ground_state": {"method": "r²SCAN+rVV10", "program": "our DFT code", "energy_above_hull_meV_per_atom": 30, "magnetic_order": "none"}, "notes_on_the_results": {"notes": ["The remaining notes are on the crystal's structure and ground state.", "At its size, the gap in r²SCAN+rVV10 is typically 20 to 40% too narrow, by our tests, and can be under half the real one."]}, "run_times": {"this_property": ["Our DFT code, r²SCAN+rVV10 single point with Bader charges (15 atoms, 81 k-points): 39 s on 4 vCPUs (AMD EPYC)."]}}